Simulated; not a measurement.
{"formula": "CaBiFe2O6", "space_group": "I4mm", "property": "magnetic ground state among collinear orders", "method": {"name": "r²SCAN+U (U = 2.5 eV on Fe)", "program": "dft", "known_error": "On oxides and halides with a U in our tests, it told rightly whether a magnet has a net moment or is an antiferromagnet in 158 of 184, missed measured ordered moments by 0.3 μB on average, and gave an order to 10 of 11 that really have none. Its competing phases and elements may have used any of our builds. Put on one zero, their energies agreed within 0.13 meV per atom in nine of ten, but about one magnetic run in fifty ended in another state."}, "notes": ["The moments are spins alone, and a site's is that within a sphere whose radius is about 0.4 of its atom's shortest bond.", "A label such as O1 counts that element's sites, in the structure's order.", "The values with spin–orbit coupling rest on a further run, with no atom moved and the spins started along c. All the others leave it out."], "caution": "Some of these results are doubtful; see the notes after them.", "values": {"magnetic_order": "antiferromagnetic", "kind_of_order_is_decided_in_this_method": true, "net_moment_μB_per_formula_unit": 0.0, "site_moments_μB": {"Fe": [3.54, -3.54], "O1": [0.06, -0.06]}, "with_spin_orbit": {"sizes_of_spin_moments_μB": {"Fe": 3.54}}, "without_it_on_the_same_k_points": {"sizes_of_spin_moments_μB": {"Fe": 3.54}}, "list_of_orders": [{"order": "the ground state's order (spins opposed in all of the Fe–Fe pairs at 3.87 Å and none at 3.95 Å)", "energy_meV_per_magnetic_atom": -3.2}, {"order": "parallel spins", "energy_meV_per_magnetic_atom": 0}, {"order": "spins opposed in none of the Fe–Fe pairs at 3.87 Å and half at 3.95 Å", "energy_meV_per_magnetic_atom": 1.9}, {"order": "spins opposed in half of the Fe–Fe pairs at 3.87 Å and none at 3.95 Å", "energy_meV_per_magnetic_atom": 3.6}, {"order": "spins opposed in all of the Fe–Fe pairs at 3.87 Å and all at 3.95 Å", "energy_meV_per_magnetic_atom": 139}]}, "structure": {"cell": {"a": 5.515, "c": 7.756}, "sites": [["Ca", "2a", 0, 0, 0], ["Bi", "2a", 0, 0, 0.4776], ["Fe", "4b", 0, 0.5, 0.2784], ["O", "4b", 0, 0.5, 0.0433], ["O", "8c", 0.2415, 0.2415, 0.3097]], "relaxed_in": "r²SCAN+U (U = 2.5 eV on Fe)", "starting_structure": "a calculated one from the Alexandria database"}, "ground_state": {"method": "r²SCAN+U", "program": "dft", "energy_above_hull_meV_per_atom": 90}, "notes_on_the_results": {"notes": ["By their coarse meshes of k-points, the list's energies can be several meV off.", "Spins are parallel out to 3.88 Å, and opposed in all of the Fe–Fe pairs at 3.90 Å and in all at 5.50 Å. The spins form alternating (100) layers, 2.8 Å apart. The pairs that O bridges at over 140° are Fe–O–Fe at 3.88 Å (180°), all parallel; and Fe–O–Fe at 3.90 Å (165°), all opposed.", "This is the lowest state found from eight collinear starts. The list's distances and energies, per Fe, are from rougher runs with fewer k-points, on the structure relaxed from parallel spins. With the two compared states relaxed and with the full k-points, this state lies 27 meV per Fe below parallel spins. The list leaves out further states, from +37 up.", "This order ends lower than in the list, after a relaxation that strains the crystal by up to 1.8%.", "The electrons with a U may settle in several states, and this is the lowest that a search found in this cell.", "The crystal comes out as a metal with its U, which suits insulators: a U favours moments, and an order of charges or orbitals that would open a gap can be missed."]}}